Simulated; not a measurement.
{"formula": "SrTi2Nb2O6", "space_group": "P4/mmm", "property": "relaxed structure and formation energy", "method": {"name": "r²SCAN+U (U = 1.4 eV on Ti)", "program": "dft", "known_error": "On oxides and halides with a U in our tests, it missed measured formation enthalpies by 0.03 eV per atom and volumes by 1% on average. Its competing phases and elements may have used any of our builds. Put on one zero, their energies agreed within 0.13 meV per atom in nine of ten, but about one magnetic run in fifty ended in another state."}, "notes": ["A learned potential took the relaxation's first steps, and DFT finished it. No distortion of lower symmetry was looked for, except any that an order of spins or orbitals brings, so the crystal may be unstable against one.", "The hull is built from a list of measured and predicted phases of these elements, in the same method. Most of those were relaxed by a learned potential and then loosely by DFT, which in a few left the potential's cell as it was.", "The energies of the metals with a U, and of O₂, F₂ and Cl₂, each have a shift that is fitted to measured formation enthalpies.", "A label such as O1 counts that element's sites, in the structure's order.", "The formation energy is relative to fcc Sr (ferromagnetic in r²SCAN, unlike the real metal; the moments lower that metal by about 8 meV per Sr atom), Ti's fitted energy, bcc Nb and O₂'s fitted energy.", "Our list of phases has no other structure of this formula, so none was compared."], "caution": "Some of these results are doubtful; see the notes after them.", "structure": {"cell": {"a": 4.08, "c": 8.084}, "sites": [["Sr", "1a", 0, 0, 0], ["Ti", "2h", 0.5, 0.5, 0.2365], ["Nb", "2e", 0, 0.5, 0.5], ["O", "1b", 0, 0, 0.5], ["O", "1c", 0.5, 0.5, 0], ["O", "4i", 0, 0.5, 0.2378]], "relaxed_in": "r²SCAN+U (U = 1.4 eV on Ti)", "before_relaxation": {"source": "a calculated one, made by putting other elements into a structure from the Materials Project or the Crystallography Open Database and relaxing it with the learned potential PET-OMat", "space_group": "P4/mmm", "cell": {"a": 4.143, "c": 8.08}, "sites": [["Sr", "1a", 0, 0, 0], ["Ti", "2h", 0.5, 0.5, 0.2375], ["Nb", "2e", 0, 0.5, 0.5], ["O", "1b", 0, 0, 0.5], ["O", "1c", 0.5, 0.5, 0], ["O", "4i", 0, 0.5, 0.2377]]}}, "values": {"formation_energy_eV_per_atom": -2.861, "energy_above_hull_meV_per_atom": 51, "band_gap_eV": 0.0, "states_at_fermi_level_per_eV_per_atom": 0.15, "unenhanced_sommerfeld_coefficient_mJ_per_K2_per_mol_of_atoms": 0.35, "density_g_per_cm3": 5.74, "volume_Å3_per_atom": 12.24, "magnetic_order": "none", "dimensions_of_bonding": 3, "is_polar": false, "nearest_neighbours_Å": {"Ti–O": 1.91, "Nb–O": 2.04, "Sr–O": 2.8}, "neighbours": {"Sr": "12 O (8 at 2.80 and 4 at 2.89 Å) [SrO₁₂ cuboctahedron]", "Ti": "5 O (1 at 1.91 and 4 at 2.04 Å) and 4 Nb at 2.95 Å [TiO₅ square pyramid]", "Nb": "4 O (2 at 2.04 and 2 at 2.12 Å), 4 Nb at 2.89 Å and 4 Ti at 2.95 Å", "O1": "4 Nb at 2.04 Å", "O2": "2 Ti at 1.91 Å (180° apart) and 4 Sr at 2.89 Å", "O3": "2 Ti at 2.04 Å, 1 Nb at 2.12 Å and 2 Sr at 2.80 Å"}, "shortest_distances_of_other_pairs_Å": {"Sr–Ti": 3.46, "Ti–Ti": 3.82}, "lowest_mixture_of_other_formulas": [{"formula": "SrTiO3", "space_group": "I4/mcm", "share_of_atoms": 0.455, "formation_energy_eV_per_atom": -3.459, "structure_is_from": "the Materials Project"}, {"formula": "NbO", "space_group": "Pm-3m", "share_of_atoms": 0.273, "formation_energy_eV_per_atom": -2.292, "structure_is_from": "the Materials Project"}, {"formula": "Ti2O3", "space_group": "Immm", "share_of_atoms": 0.227, "formation_energy_eV_per_atom": -3.146, "structure_is_from": "OQMD"}, {"formula": "Nb", "share_of_atoms": 0.045}], "energy_above_that_mixture_meV_per_atom": 51}, "notes_on_the_results": {"notes": ["The states at the Fermi level are averaged over about 0.1 eV. Its bands overlap so little that this average may be what gives it most of them, so they and the Sommerfeld coefficient are only rough.", "Through its 12 O, Sr shares faces with 4 Sr and 8 Ti, and corners with 4 Sr and 8 Nb. Through its 5 O, Ti shares faces with 4 Sr, and corners with 5 Ti (Ti–O–Ti 179 to 180°) and 4 Nb. Through its 4 O, Nb shares corners with 4 Sr, 4 Ti and 6 Nb (Nb–O–Nb 90 to 180°).", "No lower state came from starting with parallel or opposed spins.", "Occupations of the d shells' natural orbitals, out of 1 for each spin, with U = 1.4 eV on Ti: Ti, 0.32, 0.26 × 2, 0.24, 0.14 in both spins.", "It has no gap, as the valence and conduction bands overlap, by at least 0.17 eV.", "The crystal comes out as a metal with its U, which suits insulators: a U favours moments, and an order of charges or orbitals that would open a gap can be missed."]}, "run_times": {"relaxation_and_ground_state": ["The learned potential PET-MAD, first guess at the structure, which DFT may not use (11 atoms): 12 s on 4 vCPUs (AMD EPYC).", "r²SCAN+U single point, 17 runs: from 10 s (11 atoms, 192 k-points, light settings) to 34 s (22 atoms, 100 k-points, spin-polarised, light settings) on 4 vCPUs (AMD EPYC), summing to 5.8 min.", "r²SCAN+U single point, 2 runs (22 atoms, 96 k-points, spin-polarised, light settings): 11 s each on 16 vCPUs (AMD EPYC).", "r²SCAN+U relaxation, 2 runs (11 atoms): 11 s (294 k-points, 6 steps) and 12 s (648 k-points, 4 steps) on 16 vCPUs (AMD EPYC).", "r²SCAN+U single point with band energies, 2 runs (11 atoms, 648 k-points): 11 s (bands at 160 k-points) and 13 s (bands at 515 k-points) on 16 vCPUs (AMD EPYC).", "r²SCAN+U single point with band energies, 2 runs (11 atoms, 648 k-points): 11 s (bands at 25 k-points) and 17 s (bands at 15 k-points) on 4 vCPUs (AMD EPYC).", "Together these used 44 vCPU-minutes."]}}